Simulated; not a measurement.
{"formula": "TlNdS2", "space_group": "R-3m", "property": "large polarons", "method": {"name": "r²SCAN+rVV10, by Fröhlich's model and Feynman's solution of it, from the band masses, the Born charges and the vibrations at Γ, with the response to a field in r²SCAN", "program": "our DFT code", "known_error": "In our tests on six simple semiconductors and halides, the electrons' coupling lay within 20% of the value that follows from measurements in five (listed by Devreese, arXiv:cond-mat/0004497) and was half of it in CuCl (whose measured phonon we took from memory), and holes, edges of d or f bands and compounds of Pb, Bi or Po weren't tested; none of those tests used our PAW files with 4f in the core."}, "notes": ["Spin–orbit coupling is left out. Where an edge is made of the levels of Tl, other than s levels, it can change that carrier's mass severalfold, and the other values change with the mass.", "With 4f held in the core, the band edges are those of the other electrons, and the real crystal may have a 4f level between them.", "Masses are in electron masses, at the polar phonons' energy from each band edge, and α is the Fröhlich coupling. The model leaves out short-range forces, which can trap a carrier whatever its α.", "Here k is in the reciprocal vectors of the cell that is given.", "The remaining notes are on the crystal's structure and ground state.", "Nd is calculated as trivalent, with its 4f electrons held in the core, so their moment and levels are left out. Its PAW file is pslibrary's, regenerated with an added f projector that was set by agreement with VASP.", "The gap in r²SCAN+rVV10 is typically 20 to 30% too narrow, by our tests.", "The ground state's values with spin–orbit coupling are our DFT code's without it, plus the changes that VASP finds in r²SCAN, since our DFT code can't add it with our PAW files that hold 4f electrons in the core."], "structure": {"cell": {"a": 4.145, "c": 22.288}, "sites": [["Tl", "3a", 0, 0, 0], ["Nd", "3b", 0, 0, 0.5], ["S", "6c", 0, 0, 0.2358]], "relaxed_in": "r²SCAN+rVV10", "starting_structure": "a calculated one from the Materials Project"}, "values": {"electron_frohlich_coupling": 2.42, "electron_polaron_binding_meV": 71, "electron_polaron_mass_m_e": 1.6, "hole_frohlich_coupling": 1.37, "hole_polaron_binding_meV": 40, "hole_polaron_mass_m_e": 0.44, "mean_longitudinal_polar_phonon_meV": 29}, "ground_state": {"method": "r²SCAN+rVV10", "program": "our DFT code", "energy_above_hull_meV_per_atom": 0, "magnetic_order_without_4f_moments": "none"}, "notes_on_the_results": {"notes": ["ε∞ is 6.67 and ε₀ is 21.9, and 1/ε∞ − 1/ε₀, as a mean over directions, is 0.104. The longitudinal polar modes that screen most lie between 12 and 35 meV.", "Electrons, at the zone-boundary point k = (0, 0.5, 1): the conductivity mass is 0.81, and α uses ⟨√m⟩² = 1.1. Summed over the polar modes, α is 2.42, and with a mean phonon of 28 meV the length √(ħ/2mω) is 11.2 Å. The polaron is bound by 70.9 meV, and its mass is 1.6. With the band's anisotropy, the coupling is taken to add to the polaron's mass as α = 3.19 would in a round band. By direction and band, the masses run from about 0.36 to 3.8 or more, so one mass stands for them only roughly.", "Holes, at the zone-boundary point k = (0, 0, 1.5): the conductivity mass is 0.34, and α uses ⟨√m⟩² = 0.35. Summed over the polar modes, α is 1.37, and with a mean phonon of 29 meV the length √(ħ/2mω) is 19.4 Å. The polaron is bound by 40.2 meV, and its mass is 0.44."]}, "run_times": {"this_property": ["Our DFT code, r²SCAN+rVV10 finite-difference Γ-point phonons with their ground state (4 atoms, 196 k-points): 33 s on 16 vCPUs (AMD EPYC).", "Our DFT code, r²SCAN DFPT permittivity and Born charges with their ground state (4 atoms, 196 k-points, 256-point k-mesh for the field's response in a reduced basis, 1,920-point k-mesh for the sum of the electric susceptibility): 2.4 min on 4 vCPUs (AMD EPYC).", "Our DFT code, r²SCAN+rVV10 single point with band energies, 2 runs (4 atoms, 100 k-points): 9 s (bands at 56 k-points) and 10 s (bands at 98 k-points) on 4 vCPUs (Intel Xeon).", "Together these used 20 vCPU-minutes."]}}